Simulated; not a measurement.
{"formula": "LaPdSn", "space_group": "Pnma", "property": "surface energy and work function", "of": {"face": "(1 0 0)", "termination": "La, with Sn at 1.31 Å beneath it as cut"}, "method": {"name": "r²SCAN on a slab", "program": "dft", "known_error": "In our r²SCAN tests, work functions were 0.2 eV too low on average and up to 0.7 (37 faces of 16 crystals), and five elements' mean surface energies within 21% of measurement; compounds' are untested."}, "notes": ["The surface stress is rough: in our test on one face of a metal, it went from 0.8 to 1.9 N/m with the mesh and the thickness.", "The cut breaks 15.7 La–Pd (3.48 to 3.55 Å), 15.7 La–Sn (3.31 to 3.44 Å), 10.5 La–La (3.93 to 4.02 Å) and 5.2 Pd–Sn (2.96 Å) bonds per nm², for the two new faces together.", "The slab is bare and stoichiometric. A learned potential (PET-OMat) chose its cut and starting positions, from which r²SCAN relaxed it. A reconstruction may have been missed, and no other thickness was tried.", "The values leave out spin–orbit coupling.", "The remaining notes are on the crystal's structure and ground state.", "A real form can lie above another if it is made at high pressure or temperature. DFT can also misrank two forms, as r²SCAN puts rutile above anatase, and hcp Co above bcc."], "structure": {"cell": {"a": 7.71, "b": 4.776, "c": 8.008}, "sites": [["La", "4c", 0.0157, 0.25, 0.2013], ["Pd", "4c", 0.3026, 0.25, 0.9159], ["Sn", "4c", 0.1861, 0.25, 0.5879]], "relaxed_in": "r²SCAN", "starting_structure": "a calculated one from the Materials Project", "slab": {"atoms": 24, "thickness_A": 15.4, "surface_cell": {"a": 4.78, "b": 8.01, "gamma": 90.0}}}, "values": {"surface_energy_J_per_m2": 1.06, "work_function_eV": 2.39, "tensile_surface_stress_averaged_over_directions_N_per_m": 0.9, "outer_atoms_move_out_from_slab_middle_A": {"La": -0.36}}, "ground_state": {"method": "r²SCAN", "program": "dft", "energy_above_hull_meV_per_atom": 14, "magnetic_order": "none"}, "notes_on_the_results": {"notes": ["The remaining notes are on the crystal's structure and ground state.", "The crystal lies 14 meV per atom above another structure of this formula, one from the Materials Project in space group P-62m."]}, "run_times": {"this_property": ["The learned potential PET-OMat, first guess at the structure, which DFT may not use (12 atoms): 7 s on 4 vCPUs (AMD EPYC).", "The learned potential PET-OMat, screening and relaxations of candidate slabs, 3 runs (at most 112 atoms): from 44 s (1 face) to 3.6 min (13 faces) on 16 vCPUs, summing to 5.2 min.", "r²SCAN relaxation in a fixed cell, 4 runs (24 atoms, cell with vacuum): from 31 s (40 k-points, 5 steps) to 74 s (40 k-points, 7 steps) on 16 vCPUs (AMD EPYC), summing to 3.6 min.", "r²SCAN single point, 7 runs: from 20 s (12 atoms, 756 k-points) to 69 s (24 atoms, 96 k-points, cell with vacuum) on 16 vCPUs, summing to 4.9 min.", "Together these used 3.7 vCPU-hours.", "These runs were for 4 cuts of its faces together."]}}